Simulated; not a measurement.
{"formula": "Th(NO3)2(OH)2·2H2O", "space_group": "C2/c", "property": "relaxed structure and formation energy", "method": {"name": "r²SCAN+rVV10", "program": "our DFT code", "known_error": "On molecular and organic crystals with hydrogen in our tests, none with a Hubbard U, it put 14 formation energies 0.1 eV per atom below their measured enthalpies, and made volumes 5% too small, on average. Its competing phases and elements may have used any of our builds. Put on one zero, their energies agreed within 0.13 meV per atom in nine of ten, but about one magnetic run in fifty ended in another state."}, "notes": ["The values with spin–orbit coupling rest on a further run, with no atom moved. All the others leave it out. In our tests on ThN and ThTe, the coupling raised the formation energy by 0.01 eV per atom in our DFT code, but by 0.06 and 0.03 in VASP.", "The hull is built from a list of measured and predicted phases of these elements, in the same method. Most of those were relaxed by a learned potential and then loosely by DFT, which in a few left the potential's cell as it was.", "In our tests the cohesive energies of Th to Cm missed by up to 1 eV per atom.", "The formation energy leaves out zero-point energy, which matters with so much hydrogen.", "A label such as H1 counts that element's sites, in the structure's order.", "The formation energy is relative to fcc Th, N₂ molecules, H₂ molecules and O₂ molecules.", "Our list of phases has no other structure of this formula, so none was compared.", "Thorium has no stable isotope, so this crystal is radioactive.", "The gap in r²SCAN+rVV10 is typically 20 to 30% too narrow, by our tests."], "values": {"formation_energy_eV_per_atom": -1.319, "energy_above_hull_meV_per_atom": 0, "cohesive_energy_eV_per_atom": 4.39, "band_gap_eV": 4.14, "gap_is_direct": false, "least_direct_gap_eV": 4.17, "density_g_per_cm3": 3.97, "volume_Å3_per_atom": 9.38, "magnetic_order": "none", "formation_energy_with_spin_orbit_eV_per_atom": -1.319, "band_gap_with_spin_orbit_eV": 4.13, "least_direct_gap_with_spin_orbit_eV": 4.16, "dimensions_of_bonding": 1, "is_polar": false, "nearest_neighbours_Å": {"H–O": 0.97, "N–O": 1.23, "Th–O": 2.32}, "neighbours": {"Th": "10 O at 2.32 to 2.88 Å", "N": "3 O (1 at 1.23, 1 at 1.26 and 1 at 1.27 Å)", "H1, H2 and H3": "1 O at 0.97 to 0.98 Å, facing 1 O at 1.87 to 1.90 Å (O–H···O 157 to 177°)", "O1 and O4": "1 N at 1.26 to 1.27 Å and 1 Th at 2.66 to 2.88 Å", "O2": "1 H at 0.97 Å and 2 Th at 2.32 and 2.36 Å (Th–O–Th 116°)", "O3": "2 H at 0.98 Å (105° apart) and 1 Th at 2.57 Å", "O5": "1 N at 1.23 Å"}, "shortest_distances_of_other_pairs_Å": {"Th–N": 3.21, "Th–Th": 3.96}, "lowest_mixture_of_other_formulas": [{"formula": "Th(NO3)4·5H2O", "space_group": "Fdd2", "share_of_atoms": 0.842, "formation_energy_eV_per_atom": -1.065, "structure_is_from": "the Materials Project"}, {"formula": "H2O", "space_group": "R-3", "share_of_atoms": 0.079, "formation_energy_eV_per_atom": -1.067, "structure_is_from": "the Materials Project"}, {"formula": "ThO2", "space_group": "Fm-3m", "share_of_atoms": 0.079, "formation_energy_eV_per_atom": -4.249, "structure_is_from": "the Materials Project"}], "energy_above_that_mixture_meV_per_atom": -2}, "measured": ["Measured at 110 K: a = 14.050 Å, b = 8.992 Å, c = 5.954 Å and β = 101.01° (Sigmon and Burns, Journal of Solid State Chemistry, 2010; COD 1563547). The relaxed volume is 3.4% smaller. In the measured cell, the relaxed fractional coordinates put every atom but H within 0.08 Å of its measured place, and every H within 0.25 Å. A measured place of H is often rough, above all where it was found with X-rays, which hardly see H and put it too near the atom that it is bonded to.", "Measured: volume 9.71 Å³/atom (110 K, diffraction)."], "structure": {"cell": {"a": 13.935, "b": 9.021, "c": 5.808, "beta": 102.33}, "sites": [["Th", "4e", 0, 0.1494, 0.25], ["N", "8f", 0.1689, 0.3697, 0.159], ["H", "8f", 0.0799, 0.3903, 0.6239], ["H", "8f", 0.1496, 0.0636, 0.9675], ["H", "8f", 0.1642, 0.274, 0.6594], ["O", "8f", 0.0784, 0.4013, 0.1364], ["O", "8f", 0.0862, 0.032, 0.9929], ["O", "8f", 0.0927, 0.2839, 0.6224], ["O", "8f", 0.1973, 0.247, 0.2516], ["O", "8f", 0.2245, 0.4569, 0.0914]], "relaxed_in": "r²SCAN+rVV10", "before_relaxation": {"source": "a measured one from the Crystallography Open Database", "space_group": "C2/c", "cell": {"a": 14.05, "b": 8.992, "c": 5.954, "beta": 101.01}, "sites": [["Th", "4e", 0, 0.147, 0.25], ["N", "8f", 0.1686, 0.3654, 0.1625], ["H", "8f", 0.069, 0.377, 0.638], ["H", "8f", 0.1491, 0.048, 0.97], ["H", "8f", 0.158, 0.293, 0.63], ["O", "8f", 0.0783, 0.3945, 0.1352], ["O", "8f", 0.0849, 0.0335, 0.9869], ["O", "8f", 0.0899, 0.2819, 0.6099], ["O", "8f", 0.1963, 0.2419, 0.2538], ["O", "8f", 0.2243, 0.4543, 0.1031]]}}, "notes_on_the_results": {"notes": ["DFT reaches this structure both by itself and after a learned potential has taken the relaxation's first steps. No distortion of lower symmetry was looked for, except any that an order of spins or orbitals brings, so the crystal may be unstable against one.", "Through its 10 O, Th shares edges with 2 Th and 2 N. Through its 3 O, N shares an edge with 1 Th.", "The strongest bonds, judged by their lengths, form chains, and the shortest contact between those is H–O at 1.87 Å. Between atoms other than H it is O–O at 2.79 Å.", "The relaxed crystal is itself among the listed phases, one from the Materials Project, and the Materials Project or the COD lists a sample in its space group.", "No moments survive from a start with parallel spins.", "The band gap is indirect, from the zone-boundary point k = (0.5, 0.5, 0) to the zone-boundary point k = (1, 0, 0). The least direct gap lies at a point near k = (0.67, 0, 0). Here k is in the reciprocal axes of the conventional cell."]}, "run_times": {"relaxation_and_ground_state": ["The learned potential PET-MAD, first guess at the structure, which DFT may not use (38 atoms): 21 s on 4 vCPUs (Intel Xeon).", "Our DFT code, r²SCAN+rVV10 single point, 2 runs (38 atoms, 30 k-points, spin-polarised): 10 to 12 s each on 16 vCPUs (AMD EPYC).", "Our DFT code, r²SCAN+rVV10 single point (38 atoms, 24 k-points): 16 s on 4 vCPUs (AMD EPYC).", "Our DFT code, r²SCAN+rVV10 relaxation, 4 runs (38 atoms): from 12 s (24 k-points, 7 steps) to 16 s (24 k-points, 6 steps) on 16 vCPUs (AMD EPYC), summing to 58 s.", "Our DFT code, r²SCAN+rVV10 single point with band energies, 3 runs (38 atoms, 32 k-points): from 8 s (bands at 15 k-points) to 19 s (bands at 78 k-points) on 16 vCPUs (AMD EPYC), summing to 37 s.", "Our DFT code, r²SCAN+rVV10+SOC single point with band energies (38 atoms, 24 k-points, bands at 13 k-points): 22 s on 16 vCPUs (AMD EPYC).", "Together these used 40 vCPU-minutes."]}}